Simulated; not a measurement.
{"formula": "BaMgAlSn2", "space_group": "I-4m2", "property": "Mössbauer parameters", "of": {"nucleus": "119Sn"}, "method": {"name": "r²SCAN", "program": "dft", "known_error": "In our tests its isomer shifts missed 27 measured ones by 0.12 mm/s on average, and its splittings were typically a quarter off, and too large for tin(II)."}, "notes": ["The parameters are for atoms at rest. Velocities are for the γ ray of 23.87 keV. The splitting has the sign of eQVzz, for the excited level's tabulated quadrupole moment Q of −132 mb (Stone, IAEA, INDC(NDS)-0833, 2021).", "The isomer shift is against CaSnO₃ or SnO₂, from the density at the nucleus by a straight line that is fitted to the measured shifts of 27 sites. How well it ranks similar crystals hasn't been tested.", "Spin–orbit coupling is left out, which can move the gradients at and beside Sn. In our tests it moved some heavy elements' by next to nothing, and Bi's in Bi₂Se₃ by over half."], "structure": {"cell": {"a": 4.696, "c": 12.9}, "sites": [["Ba", "2a", 0, 0, 0], ["Mg", "2c", 0, 0.5, 0.25], ["Al", "2d", 0, 0.5, 0.75], ["Sn", "4e", 0, 0, 0.3783]], "relaxed_in": "r²SCAN", "starting_structure": "a calculated one from the Alexandria database"}, "values": {"sites": {"Sn": {"isomer_shift_mm_per_s": 2.1, "quadrupole_splitting_mm_per_s": 1.61, "Vzz_1e21_V_per_m2": -18.1, "asymmetry": 0.68, "Vzz_axis": "at right angles to c"}}}, "ground_state": {"method": "r²SCAN", "program": "dft", "energy_above_hull_meV_per_atom": 51, "magnetic_order": "none"}, "notes_on_the_results": {"notes": ["By Löwdin's projections, Sn's valence shell holds 1.44 s and 3.18 p electrons, of which the p orbital along the axis of Vzz holds 1.30 electrons, and the two across it 0.94 each on average. These counts move charge from anions to cations, so they compare only between sites with like neighbours, and to about 0.03 electron. In our tests such counts followed large changes of a gradient, but not always those of about 10%. In a few test crystals an s electron was worth about +3.6 mm/s of shift, and a p electron −0.4."]}, "run_times": {"this_property": ["r²SCAN single point with electric field gradients (5 atoms, 3,087 k-points): 12 s on 16 vCPUs (AMD EPYC).", "r²SCAN single point with electric field gradients (5 atoms, 1,600 k-points): 22 s on 4 vCPUs (AMD EPYC).", "r²SCAN single point (5 atoms, 800 k-points): 20 s on 4 vCPUs (AMD EPYC).", "Together these used 6.0 vCPU-minutes."]}}